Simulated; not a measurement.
{"series": "The residual resistivity of WC (WC type) with Cu on sites of W", "what_changes": "their number", "about": "These values are gathered from the members' own records, and the series may have further members that aren't given here. A pair of members is compared in the methods that have both. The methods disagree on it if two put it in opposite orders, each by more than any stated margin, and it's otherwise too close to tell if one is within that margin. Signs are counted likewise. A percentage is null where the mean size is within the margin. Agreement between methods doesn't show that they're right.", "quantities": [{"quantity": "the residual resistivity, in µΩ·cm", "methods_and_checks": ["The Kubo–Greenwood formula on plane-wave DFT in VASP, with our own extrapolation from an added scattering rate η to none, in three random supercells of about 200 sites, with their atoms at rest after relaxations by a learned potential and then PBEsol. The cells' scatter leaves a value unsure by several per cent or more, in all the methods alike, so close members' order is unsure. We didn't calculate whether a crystal would hold so much disorder. We compared about 680 of our results with about 3 defects for each 100 sites, in PBEsol, with the dilute limit by another method and program, which they needn't match exactly. In hosts with ample carriers, about 530 defects with no spin gave a median of 0.99 times that limit, with four fifths between 0.78 and 1.22 times, and all between 0.3 and 2.5. Another 70 weak scatterers, whose limit is under 5 µΩ·cm, gave 0.8 to 2.3 times, and 34 that were run with spin 0.2 to 1.9. In semimetals and other hosts with few carriers, 46 gave 0.1 to 3.3 times. That leaves out the cases that we call unresolved and ten whose guests lay in another place, and no larger amount was compared. The functionals share these errors, so their spread is no bound on them. This method narrowly passed its lab check on crystals. r²SCAN (or PBEsol, for three with moments) was off by a factor of 1.32 on average, where our limit for passing is 1.35, against the measured residual resistivities of 21 crystals with 2 to 26% of vacancies or solutes. It gave 0.6 to 1.3 times the measured value, but 3.5 times for one nitride whose perfect crystal is unstable. It put in the right order all ten pairs that differ only in amount, and whose measured values differ by over 20%. None had interstitials or exchanged atoms, and none was of NiAl, TiN, Ru, Mo, Rh or Ir."], "members": [{"member": "2.9 for each 100 of all its sites, which is 6% of its W sites", "r²SCAN": 281.0, "PBEsol": 264.0, "LDA": 256.0}, {"member": "11.8 for each 100 of all its sites, which is 24% of its W sites", "r²SCAN": 264.0, "PBEsol": 255.0, "LDA": 254.0}], "agreement": {"margin": 2.0, "all methods": {"on_each_member's_sign": {"agree": 2, "disagree": 0}, "on_each_pair's_order": {"agree": 0, "disagree": 0, "too_close_to_tell": 1}}, "PBEsol against r²SCAN": {"on_each_member's_sign": {"agree": 2, "disagree": 0}, "on_each_pair's_order": {"agree": 1, "disagree": 0}, "mean_difference": -13.0, "mean_absolute_difference_as_percent_of_the_mean_size": 4.8, "mean_absolute_difference_in_changes_between_members_as_percent_of_their_mean_size": 47.1}, "LDA against r²SCAN": {"on_each_member's_sign": {"agree": 2, "disagree": 0}, "on_each_pair's_order": {"agree": 0, "disagree": 0, "too_close_to_tell": 1}, "mean_difference": -17.5, "mean_absolute_difference_as_percent_of_the_mean_size": 6.4, "mean_absolute_difference_in_changes_between_members_as_percent_of_their_mean_size": 88.2}}}]}